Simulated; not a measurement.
{"formula": "AgSc(SeO3)2", "space_group": "Pnma", "property": "band gap under pressure", "method": {"name": "r²SCAN, from cells of slightly less and more volume with the shape and atoms relaxed, at 0 K", "program": "dft", "known_error": "In our tests of r²SCAN on nine mostly stiff crystals without moments, the gap's dE/d ln V was on average 1.0 eV from the measured one and its dE/dP 7 meV per GPa, though a soft crystal's error per GPa can be many times that."}, "notes": ["The remaining notes are on the crystal's structure and ground state.", "r²SCAN puts Cu's and Ag's filled d levels too high, so such a compound's gap is typically 0.8 to 1.5 eV too narrow, and can close."], "caution": "Some of these results are doubtful; see the notes after them.", "values": {"gap_slope_with_pressure_meV_per_GPa": 4.0, "gap_slope_with_log_volume_eV": -0.2, "least_direct_gap_slope_with_log_volume_eV": -0.04, "hydrostatic_bulk_modulus_GPa": 49.8}, "structure": {"cell": {"a": 12.831, "b": 5.506, "c": 8.124}, "sites": [["Ag", "4c", 0.1179, 0.25, 0.0121], ["Sc", "4c", 0.4006, 0.25, 0.2021], ["Se", "4c", 0.2073, 0.25, 0.4946], ["Se", "4c", 0.4292, 0.25, 0.7821], ["O", "4c", 0.3348, 0.25, 0.4384], ["O", "4c", 0.4753, 0.25, 0.977], ["O", "8d", 0.0029, 0.5143, 0.1971], ["O", "8d", 0.2102, 0.0074, 0.6244]], "relaxed_in": "r²SCAN", "starting_structure": "a guess, made by putting other elements into another crystal's structure, and relaxing or resizing it with learned potentials"}, "ground_state": {"method": "r²SCAN", "program": "dft", "energy_above_hull_meV_per_atom": 0, "band_gap_eV": 4.05, "magnetic_order": "none"}, "notes_on_the_results": {"notes": ["With 2% less and more volume (steps of 0.02 in ln V), and the shape and atoms relaxed, the pressure changes by +1.04 and −0.95 GPa, which is a bulk modulus of 49.8 GPa. Each 1% of volume changes a by 0.47%, b by 0.11% and c by 0.43%.", "The r²SCAN gap changes by +2 meV when squeezed and by −6 meV when stretched, so dE/d ln V is −0.20 eV and dE/dP is 4.0 meV per GPa. The two sides differ, so that slope is rough.", "The least direct gap changes by −3 meV when squeezed and by −4 meV when stretched, so its dE/d ln V is −0.04 eV and its dE/dP is 0.8 meV per GPa. The two sides differ, so that slope is rough.", "A small strain leads to a lower energy, so the structure may be unstable, and these results are for it with its symmetry kept.", "A slope of under 1 eV in the volume is within the method's error, so even its sign is unsure."]}, "run_times": {"this_property": ["r²SCAN relaxation in a fixed cell, 6 runs (40 atoms, 105 k-points): from 43 s to 2.0 min (both of those: 6 steps) on 16 vCPUs, summing to 7.4 min.", "r²SCAN single point with band energies, 3 runs (40 atoms, bands at 30 k-points): from 12 s (24 k-points) to 35 s (16 k-points) on 16 vCPUs, summing to 70 s.", "Together these used 2.3 vCPU-hours."]}}